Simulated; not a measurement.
{"formula": "Ag3AuZn4", "space_group": "I4/mmm", "property": "electric field gradients and quadrupole couplings", "method": {"name": "r²SCAN", "program": "dft", "known_error": "These runs use's own PAW data, which differ from the ground state's."}, "notes": ["The gradients are for atoms at rest. Vzz is the tensor's principal value of largest size. A coupling is the size of eQVzz/h, for the isotope's tabulated quadrupole moment Q (Stone, IAEA, INDC(NDS)-0833, 2021). A site's number counts its element's sites in the structure's order.", "Spin–orbit coupling is left out, which can move the gradients at and beside Au. In our tests it moved some heavy elements' by next to nothing, and Bi's in Bi₂Se₃ by over half."], "caution": "Some of these results are doubtful; see the notes after them.", "structure": {"cell": {"a": 4.27, "c": 13.641}, "sites": [["Ag", "2a", 0, 0, 0], ["Ag", "4e", 0, 0, 0.2475], ["Au", "2b", 0, 0, 0.5], ["Zn", "8g", 0, 0.5, 0.124]], "relaxed_in": "r²SCAN", "starting_structure": "a calculated one from the Alexandria database"}, "values": {"sites": {"Ag1": {"Vzz_1e21_V_per_m2": 2.46, "asymmetry": 0.0}, "Ag2": {"Vzz_1e21_V_per_m2": 2.2, "asymmetry": 0.0}, "Au": {"Vzz_1e21_V_per_m2": 4.24, "asymmetry": 0.0, "Vzz_axis": "along c", "isotope": "197Au", "quadrupole_coupling_size_MHz": 56.1, "highest_NQR_line_MHz": 28.1}, "Zn": {"Vzz_1e21_V_per_m2": -0.37, "asymmetry": 0.51, "isotope": "67Zn", "quadrupole_coupling_size_MHz": 1.1, "highest_NQR_line_MHz": 0.316}}}, "ground_state": {"method": "r²SCAN", "program": "dft", "energy_above_hull_meV_per_atom": 19, "magnetic_order": "none"}, "notes_on_the_results": {"notes": ["By Löwdin's projections in the DFT code, Au's d orbitals hold 9.78 electrons, and dxy + dx²−y² − (dxz + dyz)/2 − dz² is 0.00, with z along the axis of Vzz. These counts move charge from anions to cations, so they compare only between sites with like neighbours, and to about 0.03 electron. A positive imbalance makes Vzz more positive, but uneven p orbitals, which aren't counted, often outweigh it.", "The gradient at Au is less sure than the known error says. Those of linear gold(I) were 11 to 38% too small, and those of square-planar gold(III) up to 1.9 mm/s off, most of all where the measured one is near zero.", "At Ag1, Ag2 and Zn, a coarser mesh of k-points may change the gradient by up to a quarter, or by 0.04 × 10²¹ V/m² where it is small.", "The remaining notes are on the crystal's structure and ground state.", "Started from a learned potential's guess instead, DFT relaxes the crystal into another form, with space group I4/mmm and 15.51 Å³ per atom, which is 5 meV per atom lower, and which the energy above the hull doesn't count."]}, "run_times": {"this_property": ["r²SCAN single point with electric field gradients (8 atoms, 3,200 k-points): 56 s on 4 vCPUs (Intel Xeon).", "r²SCAN single point with electric field gradients on a coarser k-mesh as a check (8 atoms, 1,728 k-points): 17 s on 4 vCPUs (Intel Xeon).", "r²SCAN single point (8 atoms, 800 k-points): 26 s on 4 vCPUs (AMD EPYC).", "Together these used 6.6 vCPU-minutes."]}}